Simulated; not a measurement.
{"formula": "MgZn7Se8", "space_group": "F-43m", "property": "a dopant's or impurity's charge states, levels and formation energy", "of": {"defect": "interstitial Li"}, "series": ["Guests between the atoms in MgZn7Se8 (F-43m)", "Li between the atoms in different crystals"], "results": {"r²SCAN": {"method": {"name": "r²SCAN supercell at one k-point, searched from several starting structures in PBEsol, corrected for its size, and set against HSE06's band edges, with the energies of the states that are stable or nearly so from a larger supercell of 128 atoms", "program": "VASP 6.6.1 for the supercells and the alignment of the band edges, and our DFT code for the host's permittivities, gap in HSE06 and competing phases, with our own scripts for the search, the relaxations and the size correction", "known_error": "As it's run here, against 10 measured levels of interstitials (all in Si or Ge), this method was 0.08 eV off on average, or 7% of the gap (18% at worst), where guessing mid-gap is 27% off. Any that it didn't find in the gap (2) count as at its edge. That passed our mark. The tests of the method as it's run here weren't blind: the calculation, and our rules for which values count, were refined after results on those cases had been seen, though nothing was fitted to them. Formation energies were checked only for 8 interstitial 3d metals in Si, and were 0.43 eV (16%) from measured ones on average, and mostly too low.", "formation_energies": "They are VASP's, all lowered by 0.01 eV, which is our DFT code's difference from it on single points at a charge of +1, each with its own elements. That is because VASP's PAW files here are lighter."}, "values": {"host_band_gap_in_HSE06_eV": 2.5, "stable_charges": [1, 0], "transition_levels": [{"charges": "+1/0", "rests_on": "a hydrogen-like model with r²SCAN's band mass", "above_valence_band_eV": 2.47, "below_conduction_band_eV": 0.02, "kind": "shallow donor"}], "formation_energy_with_fermi_level_at_valence_band_top_eV": {"+1": -1.12, "0": 1.35}, "formation_energy_with_fermi_level_in_mid_gap_eV": 0.12, "growth_for_these_energies": {"favours_the_defect": "most", "chemical_potentials_from_elements_at_0_K_eV": {"Li": -1.29}, "in_equilibrium_with": ["the phases into which the crystal would decompose, in its place", "elemental Zn", "solid ZnSe from the Materials Project", "solid Li₂Se from the Materials Project"]}}, "bader_charges": {"method": "Bader's partition of r²SCAN's density in our DFT code, on VASP's structures and spins, in units of e. They are usually much smaller than formal charges.", "by_the_cell's_charge": {"+1": {"guest": 0.87, "nearest_neighbours": [{"element": "Zn", "count": 6, "mean_charge": 0.83, "in_the_perfect_crystal": 0.84}, {"element": "Se", "count": 4, "mean_charge": -1.11, "in_the_perfect_crystal": -1.04}]}}}, "second_code": {"method": "Our DFT code repeated the stable states in r²SCAN as single points on VASP's structures and spins, with its own PAW files and its own energies of the elements. It then searched each for a lower electronic state, with the spin free and the atoms held. The structures, the band edges, any change in a larger supercell and any hydrogen-like estimate are taken from the first calculation, so those aren't checked.", "formation_energy_from_the_elements_in_mid_gap": {"VASP_eV": -1.16, "dft_eV": -1.17, "difference_as_percent": -1.2}, "search_by_charge": {"+1": "It found no state more than 0.05 eV lower."}}}, "HSE06": {"method": {"name": "HSE06 supercell at one k-point, with the atoms relaxed from where r²SCAN left them after a search in PBEsol, and corrected for its size, with r²SCAN's changes of energy in a larger supercell of 128 atoms", "program": "Our DFT code, after the semilocal runs in VASP 6.6.1, with our own scripts for the search, the relaxations and the size correction", "known_error": "As it's run here, against 9 measured levels of interstitials (all in Si or Ge), this method was 0.13 eV off on average, or 12% of the gap (28% at worst), where guessing mid-gap is 26% off. Any that it didn't find in the gap (2) count as at its edge. That missed our pass mark, since it lacked over a fifth of the levels. It gave no value for 1 more. The tests of the method as it's run here weren't blind: the calculation, and our rules for which values count, were refined after results on those cases had been seen, though nothing was fitted to them."}, "values": {"host_band_gap_eV": 2.5, "stable_charges": [1, 0], "transition_levels": [{"charges": "+1/0", "rests_on": "a hydrogen-like model with r²SCAN's band mass", "above_valence_band_eV": 2.47, "below_conduction_band_eV": 0.02, "kind": "shallow donor"}]}}, "DD-RSH-CAM": {"method": {"name": "DD-RSH-CAM supercell at one k-point, with the atoms relaxed from where r²SCAN left them after a search in PBEsol, and corrected for its size, with r²SCAN's changes of energy in a larger supercell of 128 atoms", "program": "Our DFT code, after the semilocal runs in VASP 6.6.1, with our own scripts for the search, the relaxations and the size correction", "known_error": "As it's run here, against 9 measured levels of interstitials (all in Si or Ge), this method was 0.23 eV off on average, or 20% of the gap (54% at worst), and mostly too high, where guessing mid-gap is 26% off. Any that it didn't find in the gap (2) count as at its edge. That missed our pass mark, since it lacked over a fifth of the levels. It gave no value for 1 more. The tests of the method as it's run here weren't blind: the calculation, and our rules for which values count, were refined after results on those cases had been seen, though nothing was fitted to them."}, "values": {"host_band_gap_eV": 3.2, "stable_charges": [1, 0], "transition_levels": [{"charges": "+1/0", "rests_on": "a hydrogen-like model with r²SCAN's band mass", "above_valence_band_eV": 3.18, "below_conduction_band_eV": 0.02, "kind": "shallow donor"}]}}}, "agreement": "The functionals r²SCAN, HSE06 and DD-RSH-CAM agree that this defect can turn positive (a donor level), and that it is stable at a charge of +1 and 0. A level counts here however deep it is, and needn't dope the crystal. The one level that can be compared is (+1/0): r²SCAN, HSE06 and DD-RSH-CAM make it shallow by the same hydrogen-like model, and differ by under 1% of the gap. These results aren't independent: the hybrids start from r²SCAN's structures and spins, or from each other's, and try no other charge, and r²SCAN takes HSE06's band edges.", "formation_energy_from_the_elements_in_mid_gap": {"about": "The guest comes from its element at 0 K, and any atom that it replaces returns to its own, so no compound limits their chemical potentials. The Fermi level is in the middle of HSE06's gap, and each method has its own lowest charge there. The elements have r²SCAN's structures and magnetic orders in each method, but for weak moments and moves worth under 0.05 eV, and any change that r²SCAN found in a larger supercell is added in each. Unless it's noted otherwise, the r²SCAN and rev-vdW-DF2 values are VASP's, shifted by our DFT code's difference from it on single points in r²SCAN. The HSE06 value comes from the same code and supercells as its levels, with no dispersion forces. The rev-vdW-DF2 value comes from single points in VASP on r²SCAN's structures and spins, at each charge within 0.5 eV of the lowest in r²SCAN. HSE06's and rev-vdW-DF2's formation energies haven't been checked against measurements.", "r²SCAN": {"program": "VASP, shifted towards our DFT code", "charge": 1, "energy_eV": -1.17}, "HSE06": {"program": "our DFT code", "charge": 1, "energy_eV": -1.14, "by_charge_with_fermi_level_at_valence_band_top_eV": {"+1": -2.39}}, "rev-vdW-DF2": {"program": "VASP, shifted towards our DFT code", "charge": 1, "energy_eV": -1.1}, "agreement": {"on_the_sign": "they agree", "spread_eV": 0.07, "spread_as_percent_of_the_mean_size": 6}}, "explaining_quantities": {"about": "These are for the first supercell, and the charges that came out stable, except those whose energy is only an estimate. Each functional relaxes from the last one's structure, and stops once it's predicted to gain under 8 meV more (16 in r²SCAN, after its first step), so distances may be a few hundredths of an Å off its own minimum, or still the last one's. One k-point can split bonds that should be equal, by as much as 6% for a soft centre in a narrow gap, and so a splitting of that size doesn't show a real distortion. A guest's move off its site may be false too. Orbitals are Kohn–Sham ones at the supercell's one k-point, which misses the band edges, and count from that functional's own valence-band top with no correction for the cell's charge, so they aren't transition levels. The nearest atoms needn't all be bonded.", "host_band_edges_on_r²SCAN's_structure_with_the_mean_potentials_aligned": {"r²SCAN": {"valence_band_top_eV": 0.0, "conduction_band_bottom_eV": 1.95}, "HSE06": {"valence_band_top_eV": -0.34, "conduction_band_bottom_eV": 2.16}}, "host_static_permittivity_in_r²SCAN_principal_values": [9.2, 9.2, 9.2], "r²SCAN": {"moments_and_shares": "within VASP's atomic spheres", "by_charge": {"+1": {"no_atom_moved_in_this_functional": true, "nearest_atoms_Å": {"Se": [2.43, 2.44, 2.45, 2.46], "Zn": [2.92, 2.93, 2.94, 2.94, 2.95, 2.96]}, "largest_move_of_a_host_atom_Å": 0.09, "the_cell's_moment_μB": 0, "highest_filled_orbital": {"eV": -0.18, "percent_on_the_guest": 0}, "lowest_empty_orbital": {"eV": 2.72, "percent_on_the_guest": 0}}}}, "HSE06": {"moments_and_shares": "Hirshfeld's and Voronoi's, in our DFT code", "by_charge": {"+1": {"nearest_atoms_Å": {"Se": [2.41, 2.42, 2.43, 2.44], "Zn": [2.94, 2.94, 2.95, 2.95, 2.95, 2.96]}, "largest_move_of_a_host_atom_Å": 0.1, "the_cell's_moment_μB": 0, "highest_filled_orbital": {"eV": -0.2, "percent_on_the_guest": 0}, "lowest_empty_orbital": {"eV": 3.29, "percent_on_the_guest": 0}}}}, "DD-RSH-CAM": {"moments_and_shares": "Hirshfeld's and Voronoi's, in our DFT code", "by_charge": {"+1": {"nearest_atoms_Å": {"Se": [2.41, 2.42, 2.42, 2.43], "Zn": [2.94, 2.95, 2.95, 2.95, 2.96, 2.96]}, "largest_move_of_a_host_atom_Å": 0.1, "the_cell's_moment_μB": 0, "highest_filled_orbital": {"eV": -0.2, "percent_on_the_guest": 0}, "lowest_empty_orbital": {"eV": 3.99, "percent_on_the_guest": 0}}}}}, "structure": {"host": {"relaxed_in": "r²SCAN", "relaxed_by": "our DFT code", "cell": {"a": 11.404}, "sites": [["Mg", "4a", 0, 0, 0], ["Zn", "4b", 0.5, 0.5, 0.5], ["Zn", "24g", 0.0001, 0.25, 0.25], ["Se", "16e", 0.128, 0.128, 0.128], ["Se", "16e", 0.6251, 0.6251, 0.6251]], "starting_structure": "an ordered model of a disordered alloy, made by putting other elements into a structure from the Materials Project or the Crystallography Open Database and relaxing it with the learned potential PET-OMat"}, "defect_in_r²SCAN": {"supercell_vectors_Å": [[0.0, 11.404, 0.0], [-11.404, 0.0, 0.0], [0.0, 0.0, 11.404]], "the_16_nearest_atoms_from_the_guest_by_charge_Å": {"+1": [["Se", 1.41, -1.39, 1.41], ["Se", -1.41, -1.39, -1.42], ["Se", -1.41, 1.43, 1.4], ["Se", 1.41, 1.43, -1.42], ["Zn", -0.01, -2.92, 0.0], ["Zn", 2.93, 0.02, 0.0], ["Zn", -0.01, 0.02, 2.94], ["Zn", -0.01, 0.02, -2.94], ["Zn", -2.95, 0.02, -0.01], ["Zn", -0.01, 2.96, 0.0], ["Se", 1.43, -4.27, -1.44], ["Se", -1.44, -4.27, 1.43], ["Se", -1.44, -1.42, 4.28], ["Se", 4.29, -1.41, -1.44], ["Se", -4.29, -1.42, 1.43], ["Se", 1.43, -1.41, -4.3]]}}}, "notes": {"on all the methods": ["Charges from +1 to −1 were calculated, in a supercell of 64 atoms whose images lie 11.4 Å apart. There, at one mean-value k-point, away from Γ, VASP relaxed 45 defect structures with PBEsol, and then, with r²SCAN, the best at each charge that the defect held. A relaxation stops, often at its first step in the second functional, once it is predicted to gain under 4 meV more in the first or 8 meV in the second (16 after its first step), and that gain is counted. One that runs out of steps may have up to 50 meV left. The size correction (after Kumagai and Oba) uses a static permittivity of 9.2. Of the structures in PBEsol, 24 began from random places, at a charge of +1. An earlier best structure at each such charge was also relaxed further in PBEsol, towards a tolerance of 0.2 meV. Where PBEsol left other forms near the best there, the lowest few were relaxed in r²SCAN too. That stage found no clearly lower state that is counted.", "Only its likeliest places and some random ones were calculated, so a lower one may have been missed.", "A guest that takes a host atom's site, and leaves that atom between the others, can count as this defect too, but the search often misses such forms. The values aren't compared with those of the two as separate defects, which may cost less.", "Only the nearest neighbours are listed, so longer bonds may be left out.", "Every value leaves out spin–orbit coupling, which in r²SCAN narrows the host's gap by 0.12 eV (6%).", "The host was relaxed with its symmetry kept. On a coarser k-mesh that both codes took, VASP's gap with the supercell's PAW files differs from our DFT code's in HSE06 by −0.019 eV (−0.7%), and in DD-RSH-CAM by −0.023 eV (−0.7%).", "DD-RSH-CAM's share of exact exchange comes from the electronic permittivity in r²SCAN, and wasn't made self-consistent. Fitted to the screening in the random-phase approximation on r²SCAN's bands, its inverse range is 1.22 Å⁻¹.", "The search can still miss a lower structure. In 91 settled defects of a random sample, twelve further random starting structures at each charge that they held lowered the least energy at some Fermi level by over 0.1 eV in 11, in r²SCAN's first supercell. The median of those falls was 0.4 eV (17% of the gap), and the largest 1.9 eV. Counting unstable charges too, 27 of 424 states fell by over 0.1 eV. This record's search had one more round than was tested there, and how often that still misses a structure wasn't measured.", "To scale any error here, 0.1 eV is 4% of this crystal's gap in HSE06. The tests and other runs of ours that the methods' notes cite mostly used earlier builds of the programs."], "on r²SCAN": ["Aligned by the mean electrostatic potential, HSE06's valence-band top lies 0.34 eV below r²SCAN's, and its conduction-band bottom 0.20 eV above r²SCAN's, whose gap is 1.95 eV with the supercell's settings. Unless it is said below, a deep level stays put while those edges move, so its depth changes by that edge's shift.", "With r²SCAN, VASP also relaxed the states that are stable or nearly so in a larger supercell, of 128 atoms whose images lie 16.1 Å apart, and corrected them likewise. That changed their energies by −0.01 eV at +1. The results include those changes, while the structures are the first cell's. Any other charge takes the change of the nearest one that was repeated. Counting from the valence-band top, the first cell alone gave (+1/0) shallow, about 0.023 eV from the conduction-band bottom by a hydrogen-like model.", "The level (+1/0) is shallow: no deeper state of its electron was found by a search that began in PBEsol, and a hydrogen-like model with a calculated band mass of 0.14 free-electron masses binds it by roughly 0.023 eV.", "At a charge of +1, it has 4 Se at 2.43 to 2.46 Å and 6 Zn at 2.92 to 2.96 Å.", "These energies put the crystal 8 meV per atom above its competing phases of other formulas, which is within the functional's error, so it is taken as level with them, which narrows the chemical potentials' range or fixes them. From its element at 0 K, whatever else that would form, it costs 1.29 eV less.", "With the Fermi level less than 1.12 eV above the valence-band top its energy is below zero, so it would form until it had pushed the Fermi level back.", "HSE06 often makes so wide a gap too narrow, by a few tenths of an eV or, in the widest, by over 2 eV, so levels may lie further from one edge or both than is given, and one just inside the true gap may be missed. The edges' error also passes into the formation energies of charged states, and of those with a shallow or localised carrier.", "The chemical potentials rest on energies at 0 K in r²SCAN, by our DFT code, of the elements, the host and any competing phases, each relaxed within its symmetry and searched for lower magnetic states in small cells. Those phases were picked from lists of known and predicted crystals by earlier calculations and learned potentials' estimates, so one may have been missed. Unmeasured cells that seem to be only the host with a little of the guest weren't counted."], "on HSE06": ["Our DFT code then relaxed the perfect cell and two of the defect's structures in HSE06, on the same lattice. The perfect cell's atoms hardly moved. The valence-band top and the gap of 2.50 eV are HSE06's by our DFT code for the crystal's own cell, whose atoms were relaxed likewise, but on a k-mesh and with its symmetry kept. That hardly changed the gap.", "At each structure's end our DFT code searched for a lower electronic state, with the net spin free. The atoms were held in that search, so it can miss a state that is lower only once they have moved. For the states that count it found none more than 0.03 eV lower.", "With r²SCAN, VASP also relaxed the states that are stable or nearly so in a larger supercell, of 128 atoms whose images lie 16.1 Å apart, and corrected them likewise. That changed their energies by −0.01 eV at +1. HSE06 wasn't run in that cell, and its energies at those charges are given the same changes. Any other charge takes the change of the nearest one that was repeated.", "As the Fermi level rises through the gap, the defect's charge goes from +1 to 0. (+1/0) is shallow: no deeper state of its electron was found, and a hydrogen-like model with a calculated band mass of 0.14 free-electron masses binds it by roughly 0.023 eV. No negative state was found to be stable in the gap.", "Counting from the valence-band top, the study from r²SCAN's energies, in the same gap, has (+1/0) shallow, about 0.023 eV from the conduction-band bottom by a hydrogen-like model.", "At a charge of +1, it has 4 Se at 2.42 Å and 2 Zn at 2.94 Å.", "In HSE06 some of the charge is in a band at a charge of 0, so that state is left out.", "The defect's own relaxation in HSE06 gained 0.01 eV at +1.", "These further numbers aren't settled. A state at a charge of 0 isn't counted, since some of the charge is in a band. If it is counted, then by HSE06's own states, at +1 and 0, (+1/0) lies 0.57 eV inside the conduction band. The energy of so spread an electron depends on the cell. At its one k-point, the perfect crystal's lowest empty level lies 0.86 eV above the conduction-band bottom, and the electron gains up to 0.09 eV by exchange with itself.", "A shallow level's depth isn't the hybrid's own, since the model takes the mass and permittivity that the study in r²SCAN used. HSE06 often makes so wide a gap too narrow, by a few tenths of an eV or, in the widest, by over 2 eV, so levels may lie further from one edge or both than is given, and one just inside the true gap may be missed."], "on DD-RSH-CAM": ["Our DFT code then relaxed the perfect cell and two of the defect's structures in DD-RSH-CAM, on the same lattice. The perfect cell's atoms moved by up to 0.01 Å, which gained 0.02 eV, and the defect's structures were given the same moves beforehand. The valence-band top and the gap of 3.20 eV are DD-RSH-CAM's by our DFT code for the crystal's own cell, whose atoms were relaxed likewise, but on a k-mesh and with its symmetry kept. That hardly changed the gap. DD-RSH-CAM's share of exact exchange falls from 100% at short range to 16% at long range, which is the inverse of the crystal's electronic permittivity, and is half way between at 0.4 Å.", "At each structure's end our DFT code searched for a lower electronic state, with the net spin free. The atoms were held in that search, so it can miss a state that is lower only once they have moved. For the states that count it found none more than 0.03 eV lower.", "With r²SCAN, VASP also relaxed the states that are stable or nearly so in a larger supercell, of 128 atoms whose images lie 16.1 Å apart, and corrected them likewise. That changed their energies by −0.01 eV at +1. DD-RSH-CAM wasn't run in that cell, and its energies at those charges are given the same changes. Any other charge takes the change of the nearest one that was repeated.", "As the Fermi level rises through the gap, the defect's charge goes from +1 to 0. (+1/0) is shallow: no deeper state of its electron was found, and a hydrogen-like model with a calculated band mass of 0.14 free-electron masses binds it by roughly 0.023 eV. No negative state was found to be stable in the gap.", "Counting from the valence-band top, the study from r²SCAN's energies, in HSE06's gap of 2.5 eV, has (+1/0) shallow, about 0.023 eV from the conduction-band bottom by a hydrogen-like model.", "At a charge of +1, it has 4 Se at 2.42 Å.", "In DD-RSH-CAM some of the charge is in a band at a charge of 0, so that state is left out.", "The defect's own relaxation in DD-RSH-CAM gained 0.01 eV at +1.", "These further numbers aren't settled. A state at a charge of 0 isn't counted, since some of the charge is in a band. If it is counted, then by DD-RSH-CAM's own states, at +1 and 0, (+1/0) lies 0.39 eV inside the conduction band. The energy of so spread an electron depends on the cell. At its one k-point, the perfect crystal's lowest empty level lies 0.85 eV above the conduction-band bottom, and the electron gains up to 0.26 eV by exchange with itself.", "A shallow level's depth isn't the hybrid's own, since the model takes the mass and permittivity that the study in r²SCAN used."]}, "run_times": ["HSE06 single point, with a search for lower states, in our DFT code (64 atoms): 294 s on 8 vCPUs (Intel Xeon).", "HSE06 relaxation, with a search for lower states, in our DFT code, 3 runs (64 to 65 atoms): 232 to 630 s each on 8 vCPUs (AMD EPYC, Intel Xeon).", "HSE06 band edges of the host in our DFT code (16 atoms): 20 s on 16 vCPUs (AMD EPYC).", "HSE06 relaxation of the host's own cell in our DFT code (16 atoms): 105 s on 8 vCPUs (Intel Xeon).", "HSE06 band edges of the host in our DFT code (16 atoms): 64 s on 8 vCPUs (AMD EPYC).", "DD-RSH-CAM single point, with a search for lower states, in our DFT code (64 atoms): 795 s on 8 vCPUs (Intel Xeon).", "DD-RSH-CAM relaxation, with a search for lower states, in our DFT code, 3 runs (64 to 65 atoms): 558 to 1,145 s each on 8 vCPUs (AMD EPYC, Intel Xeon).", "DD-RSH-CAM band edges of the host in our DFT code (16 atoms): 48 s on 16 vCPUs (AMD EPYC).", "DD-RSH-CAM relaxation of the host's own cell in our DFT code (16 atoms): 224 s on 8 vCPUs (Intel Xeon).", "DD-RSH-CAM band edges of the host in our DFT code (16 atoms): 260 s on 8 vCPUs (Intel Xeon).", "HSE06 single point of a reference in our DFT code (1 atoms): 7 s on 8 vCPUs (AMD EPYC).", "r²SCAN single point, with a search for lower states, in our DFT code, 2 runs (64 to 65 atoms): 64 to 126 s each on 8 vCPUs (AMD EPYC, Intel Xeon).", "r²SCAN single point of a reference in our DFT code (1 atoms): 2 s on 8 vCPUs (AMD EPYC)."]}